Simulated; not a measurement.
{"formula": "Ga2AlVO6", "space_group": "C2/c", "property": "magnetic ground state among collinear orders", "method": {"name": "r²SCAN+U (U = 1 eV on V)", "program": "dft", "known_error": "On oxides and halides with a U in our tests, it told rightly whether a magnet has a net moment or is an antiferromagnet in 158 of 184, missed measured ordered moments by 0.3 μB on average, and gave an order to 10 of 11 that really have none. Its competing phases and elements may have used one too. Put on one zero, their energies agreed within 0.13 meV per atom in nine of ten, but about one magnetic run in fifty ended in another state."}, "notes": ["The moments are spins alone, and a site's is that within a sphere whose radius is about 0.4 of its atom's shortest bond.", "In our tests on oxides, the gap in r²SCAN with a U missed measured ones by 0.5 eV on average, and was about as often too wide as too narrow."], "caution": "Some of these results are doubtful; see the notes after them.", "structure": {"cell": {"a": 9.393, "b": 8.611, "c": 5.131, "beta": 97.61}, "sites": [["Ga", "8f", 0.1886, 0.0963, 0.2981], ["Al", "4e", 0, 0.7685, 0.25], ["V", "4e", 0, 0.4091, 0.25], ["O", "8f", 0.1057, 0.2517, 0.089], ["O", "8f", 0.1121, 0.4044, 0.6277], ["O", "8f", 0.129, 0.0879, 0.6292]], "relaxed_in": "r²SCAN+U (U = 1 eV on V)", "starting_structure": "a calculated one from the Alexandria database"}, "values": {"magnetic_order": "antiferromagnetic", "kind_of_order_is_decided_in_this_method": true, "net_moment_μB_per_formula_unit": 0.0, "site_moments_μB": {"V": [1.49, -1.49]}, "list_of_orders": [{"order": "the ground state's order (spins opposed in all of the V–V pairs at 3.05 Å, all at 5.71 Å and none at 6.36 Å)", "energy_meV_per_magnetic_atom": -47}, {"order": "spins opposed in all of the V–V pairs at 3.05 Å, half at 5.71 Å and half at 6.36 Å", "energy_meV_per_magnetic_atom": -46}, {"order": "spins opposed in all of the V–V pairs at 3.05 Å, none at 5.71 Å and all at 6.36 Å", "energy_meV_per_magnetic_atom": -46}, {"order": "spins opposed in half of the V–V pairs at 3.05 Å, all at 5.71 Å and half at 6.36 Å", "energy_meV_per_magnetic_atom": -24}, {"order": "parallel spins", "energy_meV_per_magnetic_atom": 0}]}, "ground_state": {"method": "r²SCAN+U", "program": "dft", "energy_above_hull_meV_per_atom": 0}, "notes_on_the_results": {"notes": ["By their coarse meshes of k-points, the list's energies can be several meV off.", "Spins are opposed in all of the V–V pairs at 3.01 Å. The spins form alternating (001) layers, 2.5 Å apart.", "This is the lowest state found from 11 collinear starts. The list's distances and energies, per V, are from rougher runs with fewer k-points, on the structure relaxed from parallel spins. With the two compared states relaxed and with the full k-points, this state lies 55 meV per V below parallel spins. The list leaves out further states, from −24 up.", "The electrons with a U may settle in several states, and this is the lowest that a search found in this cell. A run that starts from free atoms' orbitals, with high parallel spins, ends instead in another insulating state. That lies 25 meV per atom above the lowest state that a search of the orbitals finds, with both on a starting guess that a learned potential had relaxed and DFT hadn't."]}}